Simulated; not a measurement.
{"formula": "Ba6In2Sn", "space_group": "Immm", "property": "orbital make-up of the electronic states", "method": {"name": "r²SCAN, with Löwdin's projections of the states", "program": "our DFT code", "known_error": "In our tests on 61 crystals, our DFT code and VASP agreed within 0.05 eV on a centre and 1 point on a share nine times in ten, but another choice of orbitals often changes a share by 10 to 60% of itself, and typically moves a centre by 0.1 eV, or by 0.3 for an early metal's d and 0.7 for a metal's p."}, "notes": ["Our DFT code projects the states on free atoms' orbitals, made orthogonal by Löwdin's method, and our own script averages over energy, so counts and shares are approximate.", "A shell's centre is the mean energy of the middle 80% of its filled states, over all its element's atoms, and its marks are the means around their 10% and 90% points. Its count includes its share of the bonds, so a formally empty shell has one too.", "Energies are from the Fermi level, and states are counted down to −17 eV. A shell may have gaps between its marks, so its centre is a mean and needn't be a level. Weight in a distant band can pull a mark far out, and the centre too.", "These states are calculated without spin–orbit coupling, which would split Ba 5p, In 5p and Sn 5p."], "caution": "The crystal's structure or ground state is in some doubt; see the notes after the results.", "values": {"filled_shells": {"Ba 5p": {"electrons_per_atom": 6.0, "centre_eV": -14.41, "lower_mark_eV": -14.7, "upper_mark_eV": -14.1}, "In 5s": {"electrons_per_atom": 1.6, "centre_eV": -4.88, "lower_mark_eV": -5.9, "upper_mark_eV": -3.2}, "In 5p": {"electrons_per_atom": 3.2, "centre_eV": -0.8, "lower_mark_eV": -4.4, "upper_mark_eV": -0.1}, "Sn 5s": {"electrons_per_atom": 1.8, "centre_eV": -6.45, "lower_mark_eV": -6.7, "upper_mark_eV": -5.4}, "Sn 5p": {"electrons_per_atom": 4.1, "centre_eV": -1.06, "lower_mark_eV": -1.8, "upper_mark_eV": -0.4}}, "shares_at_the_fermi_level_percent": null}, "structure": {"cell": {"a": 11.332, "b": 11.824, "c": 12.667}, "sites": [["Ba", "8l", 0, 0.3128, 0.2503], ["Ba", "8m", 0.1915, 0, 0.1585], ["Ba", "8n", 0.2721, 0.3263, 0], ["In", "4g", 0, 0.171, 0], ["In", "4i", 0, 0, 0.3822], ["Sn", "2b", 0, 0.5, 0.5], ["Sn", "2d", 0.5, 0, 0.5]], "relaxed_in": "r²SCAN", "starting_structure": "a calculated one from the Alexandria database"}, "ground_state": {"method": "r²SCAN", "program": "our DFT code", "energy_above_hull_meV_per_atom": 87, "magnetic_order": "ferromagnetic", "kind_of_order_is_decided_in_this_method": false}, "notes_on_the_results": {"notes": ["A run for this analysis departs from the ground state's: a moment differs by 0.86 μB. So one of the two isn't converged, or they are in different states. For that reason its figures, which follow, don't count as the crystal's values. States at the Fermi level, per eV and per atom of each element: Ba 5d 0.582, In 5s 0.020, In 5p 1.085, Sn 5s 0.021 and Sn 5p 0.343. So the states there are 52% Ba 5d, 1% In 5s, 32% In 5p, 5% Sn 5p and 9% in other orbitals. The d shell of Ba is wide enough to take in part of its neighbours' states, so its share can be too high. All the states, of both spins, per eV and atom: 0.742 at the Fermi level. Below it they average 0.986 over 0.3 eV and 0.940 over 1.5 eV, and above it 0.644 and 1.079. Within 1.5 eV of the Fermi level, and averaged over about 0.1 eV, that density is highest (1.73) at +1.35 eV. It is lowest (0.61) at the lower end of that range.", "The remaining notes are on the crystal's structure and ground state.", "DFT often gives a metal weak moments that the real one lacks, so this one's may not be real."]}, "run_times": {"this_property": ["Our DFT code, r²SCAN single point with density of states, 6 runs (18 atoms, 8×8×8 k-mesh for the density of states, spin-polarised): from 8.1 min to 35 min (both of those: 5×5×5 k-mesh) on 16 vCPUs (Intel Xeon), summing to 2.4 h.", "Our DFT code, r²SCAN single point with density of states, 2 runs (18 atoms, 7×7×7 k-mesh, 8×8×8 k-mesh for the density of states, spin-polarised): 9.0 to 28 min each on 32 vCPUs.", "Together these used 59 vCPU-hours.", "Of these, the runs added for the analysis of the shells (methods run: r²SCAN) used 23 vCPU-hours.", "Of these, the runs added for the analysis of the Fermi level (methods run: r²SCAN) used 36 vCPU-hours.", "A calculation may also rest on runs that weren't added for it."]}}